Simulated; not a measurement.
{"formula": "K2Sm2PaSe6", "space_group": "C2/m", "property": "relaxed structure and formation energy", "method": {"name": "r²SCAN+rVV10", "program": "our DFT code", "known_error": "On compounds of Pa to Cm in our tests, with or without rVV10, it missed over 50 measured formation enthalpies by 0.07 to 0.08 eV per atom and 147 volumes by 2.2% on average. Its competing phases and elements may have used any of our builds. Put on one zero, their energies agreed within 0.13 meV per atom in nine of ten, but about one magnetic run in fifty ended in another state."}, "notes": ["A learned potential took the relaxation's first steps, and DFT finished it. No distortion of lower symmetry was looked for, except any that an order of spins or orbitals brings, so the crystal may be unstable against one.", "The values with spin–orbit coupling rest on a further run, with no atom moved and the spins started along c. All the others leave it out. With Pa to Cm we haven't tested the coupling's effect on the formation energy against measurement, and it can differ much between functionals and between programs.", "The hull is built from a list of measured and predicted phases of these elements, in the same method. Most of those were relaxed by a learned potential and then loosely by DFT, which in a few left the potential's cell as it was.", "A label such as Se1 counts that element's sites, in the structure's order.", "Our list of phases has no other structure of this formula, so none was compared.", "Few compounds of Pa have been made, so a missing competing phase is likelier than usual.", "Sm is calculated as trivalent, with its 4f electrons held in the core, so their moment and levels are left out. Its PAW file is pslibrary's, regenerated with an added f projector that was set by agreement with VASP.", "Holding 4f in the core leaves false steps in formation energy from one lanthanide to the next. The energy above the hull mostly cancels these steps. A frozen 4f shell overstates the lanthanides' contraction. In our r²SCAN tests against measured cells, insulators' volumes were typically 2% too large with Pr or Nd and 1 to 2% too small with Dy to Tm, against 0.5% too large with Y, La or Lu. Sm's empty 4f level may really lie below the conduction band, and narrow the gap.", "A partly filled 5f shell has several states in r²SCAN, and a calculation can end in one that is up to 0.1 eV per atom above the lowest, with another gap and another ranking of the magnetic orders.", "The moments on protactinium are the spins alone, without the orbital moment, which opposes the spin and is usually as large or larger. The real moments on protactinium, and their order, may be quite different, or they may vanish.", "Protactinium has no stable isotope, so this crystal is radioactive.", "In our tests on compounds of Th, Pa and U, spin–orbit coupling's change in the formation energy was up to 0.08 eV per atom more positive in VASP than in our DFT code.", "Its values with spin–orbit coupling are our DFT code's without it, plus the changes that VASP finds in r²SCAN, since our DFT code can't add it with our PAW files that hold 4f electrons in the core.", "r²SCAN+rVV10 can choose the wrong magnetic order, or give one to a crystal that really has none."], "caution": "Some of these results are doubtful; see the notes after them.", "values": {"formation_energy_eV_per_atom": -1.92, "energy_above_hull_meV_per_atom": 17, "band_gap_eV": 0.71, "gap_is_direct": false, "least_direct_gap_eV": 0.73, "density_g_per_cm3": 5.09, "volume_Å3_per_atom": 32.13, "magnetic_order_without_4f_moments": "ferromagnetic", "kind_of_order_is_decided_in_this_method": false, "net_moment_without_4f_moments_μB_per_formula_unit": 1.0, "formation_energy_with_spin_orbit_eV_per_atom": -1.907, "band_gap_with_spin_orbit_eV": 0.61, "dimensions_of_bonding": 3, "is_polar": false, "nearest_neighbours_Å": {"Pa–Se": 2.87, "Sm–Se": 2.92, "K–Se": 3.3}, "neighbours": {"K": "6 Se (4 at 3.30 and 2 at 3.32 Å) [KSe₆ octahedron, angles 78 to 101°]", "Sm": "6 Se (4 at 2.92 and 2 at 2.93 Å) [SmSe₆ octahedron, angles 86 to 94°]", "Pa": "6 Se at 2.87 Å [PaSe₆ octahedron]", "Se1": "1 Pa at 2.87 Å, 2 Sm at 2.92 Å and 2 K at 3.30 Å", "Se2": "1 Pa at 2.87 Å, 2 Sm at 2.92 and 2.93 Å and 2 K at 3.30 and 3.32 Å"}, "lowest_mixture_of_other_formulas": [{"formula": "KSmSe2", "space_group": "R-3m", "share_of_atoms": 0.727, "formation_energy_eV_per_atom": -2.05, "structure_is_from": "the Materials Project"}, {"formula": "PaSe2", "space_group": "Pnma", "share_of_atoms": 0.273, "formation_energy_eV_per_atom": -1.637, "structure_is_by_analogy": true}], "energy_above_that_mixture_meV_per_atom": 17}, "structure": {"cell": {"a": 7.315, "b": 12.631, "c": 8.038, "beta": 107.85}, "sites": [["K", "4g", 0, 0.1685, 0], ["Sm", "4h", 0, 0.3338, 0.5], ["Pa", "2c", 0, 0, 0.5], ["Se", "4i", 0.2566, 0, 0.2927], ["Se", "8j", 0.2335, 0.164, 0.7075]], "relaxed_in": "r²SCAN+rVV10", "before_relaxation": {"source": "a calculated one from the Alexandria database", "space_group": "C2/m", "cell": {"a": 7.365, "b": 12.698, "c": 8.235, "beta": 107.58}, "sites": [["K", "4g", 0, 0.1689, 0], ["Sm", "4h", 0, 0.3337, 0.5], ["Pa", "2c", 0, 0, 0.5], ["Se", "4i", 0.2549, 0, 0.2973], ["Se", "8j", 0.2308, 0.1631, 0.7032]]}}, "notes_on_the_results": {"notes": ["Through its 6 Se, Sm shares edges with 3 Sm and 3 Pa. Through its 6 Se, Pa shares edges with 6 Sm. That count leaves out K.", "The formation energy is relative to bcc K, rhombohedral Sm, tetragonal Pa and trigonal Se.", "The magnetic order is undecided, since the lowest states are too close to rank with confidence.", "The band gap is indirect, from Γ to the zone-boundary point k = (0, 1, 0). Both edges of the gap belong to the majority spin. The least direct gap within one spin lies at the zone-boundary point k = (0, 1, 0). r²SCAN puts the filled 5f levels of protactinium too high and the empty ones too low, so the real gap may be much wider than r²SCAN's. Here k is in the reciprocal axes of the conventional cell.", "In VASP's r²SCAN, the gap with spin–orbit coupling is 0.69 eV, against 0.79 eV without it."]}, "run_times": {"relaxation_and_ground_state": ["The learned potential PET-OMat, first guess at the structure, which DFT may not use (11 atoms): 9 s on 4 vCPUs (Intel Xeon).", "Our DFT code, r²SCAN+rVV10 single point, 7 runs (11 atoms): from 14 s (32 k-points, light settings) to 40 s (42 k-points, spin-polarised, light settings) on 4 vCPUs, summing to 2.8 min.", "Our DFT code, r²SCAN+rVV10 single point, 9 runs (spin-polarised): from 10 s (22 atoms, 18 k-points, light settings) to 36 s (22 atoms, 54 k-points) on 16 vCPUs, summing to 3.2 min.", "Our DFT code, r²SCAN+rVV10 relaxation (11 atoms, 63 k-points, spin-polarised, 5 steps): 32 s on 16 vCPUs (Intel Xeon).", "Our DFT code, r²SCAN+rVV10 single point with band energies, 2 runs (11 atoms, 108 k-points, spin-polarised): 18 s (bands at 10 k-points) and 41 s (bands at 136 k-points) on 16 vCPUs."]}}